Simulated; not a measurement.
{"material": "amorphous Ge₃₀Sb₁₀Se₆₀", "family": "selector and phase-change alloys", "design": {"base": "Se", "second": "Sb", "second_percent": 10, "third": "Ge", "third_percent": 30, "fourth": null, "fourth_percent": 0}, "nominal_atomic_percent": {"Ge": 30.0, "Sb": 10.0, "Se": 60.0}, "method": "A learned potential (a NEP) cooled 6 melts of about 100 atoms (starting temperature 1200 K) at 0.7 K/ps, under 0.3 GPa, and another, PET-MAD, annealed them. r²SCAN+rVV10 then relaxed each glass's atoms and volume at 0 K. The melts were cooled under a load, which was chosen to bring six trial glasses near their measured densities. So fast a quench leaves more disorder than a real glass has, and the composition may really crystallise or unmix. VASP then calculated the cells in r²SCAN+rVV10 at one k-point, without spin. A cell counts as relaxed if no force is over 0.15 eV/Å. A learned potential proposes how the ions follow a strain or a field, and directions in which it slides are pinned. That can leave one cell's modulus a fifth too high. The moduli are Voigt's averages, an upper bound. Neighbours are counted within 0.4 Å of the sum of their covalent radii but not across four-membered rings, and their means are over the atoms. The mean bond length averages each kind of bond's median. The formation energy is from the elements' crystals and molecules, whose runs had their own cutoff and k-meshes, with no correction. The electrons' responses are plain r²SCAN's. The spectrum is of independent electrons on a finer mesh, with the empty bands raised by HSE06's shift. Tauc's line is fitted where α is 100,000 to 400,000 per cm. The index is at 1550 nm, from that spectrum alone. The index leaves out the defects' absorption, below the Tauc gap or under 0.25 eV in r²SCAN. A nearly gapless cell's index can be a fifth from the others'.", "check_against_measurements": {"summary": "Against measurements on chalcogenide films and glasses, this method's mean error, and its root-mean-square error in a change, were: density 3% low and 4% (32 cases, and 1 with no value); Young's modulus 14% low and 20% (32 cases); index 7% high and 11% (18 cases); dielectric constant κ 4% high and 24% (8 cases, and 2 with no value); Tauc gap 22% low and 29% (27 cases). Over amorphous materials of all sorts, they were 1% high and 2% for 50 bond lengths, and 1% high and 13% for 53 coordination numbers. Between like materials the Tauc gap did no better than predicting no change. There were too few cases to judge dielectric constant κ. No formation energy or thermal conductivity was compared.", "properties": {"density": {"bar": "met", "least_change_taken_as_resolved": "10%"}, "Young's modulus": {"bar": "missed, with an error in a change of 20%, against a bar of 13% and 44% for predicting no change", "least_change_taken_as_resolved": "22%"}, "refractive index": {"bar": "missed, with an error in a change of 11%, against a bar of 3.5% and 22% for predicting no change", "least_change_taken_as_resolved": "13%"}, "mean bond length": {"bar": "missed, with an error in a change of 2.7% among films, against a bar of 2% and 22% for predicting no change", "least_change_taken_as_resolved": "4%"}, "mean coordination number": {"bar": "missed, with an error in a change of 13% (15% among films), against a bar of 10% and 69% for predicting no change", "least_change_taken_as_resolved": "17%"}}, "failed": {"Tauc gap, between like materials": "an error in a change of 29%, against a bar of 9% and 24% for predicting no change"}}, "remarks": ["Tauc's line is fitted to the cells' mean r²SCAN spectrum of independent electrons, raised by that much, where α is 100,000 to 400,000 cm⁻¹."], "density_g_per_cm3": {"mean": 4.65, "standard_error": 0.043, "cells": 6}, "youngs_modulus_gpa": {"mean": 20.182, "standard_error": 0.552, "cells": 6}, "refractive_index": {"mean": 2.957, "standard_error": 0.017, "cells": 4}, "static_dielectric_constant": {"mean": 15.01, "standard_error": 0.575, "cells": 2}, "tauc_gap_ev": {"mean": 1.344, "standard_error": 0.038, "cells": 4}, "mean_coordination": {"mean": 2.703, "standard_error": 0.017, "cells": 6}, "mean_bond_length_angstrom": {"mean": 2.461, "standard_error": 0.004, "cells": 6}, "formation_energy_ev_per_atom": {"mean": -0.181, "standard_error": 0.003, "cells": 6}, "reuss_lower_bound_on_youngs_modulus_gpa": 16.916, "neighbours": {"Ge": {"Ge": {"number": 0.189, "median_distance_angstrom": 2.527}, "Sb": {"number": 0.044, "median_distance_angstrom": 2.766}, "Se": {"number": 3.378, "median_distance_angstrom": 2.402}}, "Sb": {"Ge": {"number": 0.133, "median_distance_angstrom": 2.766}, "Sb": {"number": 0.033, "median_distance_angstrom": 3.019}, "Se": {"number": 2.95, "median_distance_angstrom": 2.641}}, "Se": {"Ge": {"number": 1.689, "median_distance_angstrom": 2.402}, "Sb": {"number": 0.492, "median_distance_angstrom": 2.641}}}, "spectrum": {"note": "Near and below the gap it includes the defect states that so fast a quench leaves.", "photon_energy_ev": [0.3, 0.8, 1.3, 1.8, 2.3, 2.8, 3.3, 3.8, 4.3], "epsilon_2": [0.0, 0.003, 1.429, 1.979, 4.18, 6.588, 8.178, 9.202, 9.856]}, "notes_on_the_results": {"remarks": ["Cell 3 gave no response to a field. Its ε∞ was very uneven or far too large, as a level in the gap can make it, and is left out.", "Cell 4 gave no ions' response. The learned potential, which proposes the ions' moves, kept sliding into other minima.", "HSE06's highest filled and lowest empty levels at Γ, which may be a defect's, lie 1.53, 1.25, 1.12, 0.94 eV apart in the cells. It puts the six levels on each side of the gap 0.43 eV further apart, on average, than r²SCAN does.", "The cells' own indices are 2.960, 2.909, 2.984, 2.973, and those cells' mean density is 4.633 g/cm³."]}, "run_times": ["melt and quench on a learned NEP in LAMMPS, and an anneal on PET-MAD-S 1.6, 6 runs (100 atoms): 784 to 917 s each on 4 vCPUs (AMD EPYC, Intel Xeon).", "r²SCAN+rVV10 relaxation in VASP, 6 runs (100 atoms): 1,057 to 1,632 s each on 16 vCPUs (AMD EPYC).", "r²SCAN response to a field in VASP, 4 runs (100 atoms): 1,348 to 2,447 s each on 16 vCPUs (AMD EPYC, Intel Xeon).", "r²SCAN+rVV10 force constants in VASP, 3 runs (100 atoms): 590 to 809 s each on 16 vCPUs (AMD EPYC, Intel Xeon).", "r²SCAN+rVV10 elastic constants in VASP, 6 runs (100 atoms): 814 to 1,536 s each on 16 vCPUs (AMD EPYC, Intel Xeon).", "HSE06 levels in VASP, 4 runs (100 atoms): 140 to 234 s each on 16 vCPUs (AMD EPYC, Intel Xeon).", "r²SCAN optical spectrum in VASP, 4 runs (100 atoms): 343 to 586 s each on 16 vCPUs (AMD EPYC, Intel Xeon).", "r²SCAN+rVV10 force constants in VASP, with no result: 280 s on 16 vCPUs (Intel Xeon)."]}